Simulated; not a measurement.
{"formula": "Ti4V2O9", "space_group": "Cc", "property": "band gap and magnetic moments under pressure", "method": {"name": "r²SCAN+U (U = 1.4 eV on Ti and 1 eV on V), from cells of slightly less and more volume with the shape and atoms relaxed, at 0 K", "program": "dft", "known_error": "In our tests of r²SCAN on nine mostly stiff crystals without moments, the gap's dE/d ln V was on average 1.0 eV from the measured one and its dE/dP 7 meV per GPa, though a soft crystal's error per GPa can be many times that, and those tests say nothing of a magnet's slopes."}, "notes": ["The remaining notes are on the crystal's structure and ground state.", "In our tests on oxides, the gap in r²SCAN with a U missed measured ones by 0.5 eV on average, and was about as often too wide as too narrow.", "r²SCAN+U can choose the wrong magnetic order, or give one to a crystal that really has none.", "With a U, an order of the d orbitals can distort a crystal far more than it really does."], "caution": "Some of these results are doubtful; see the notes after them.", "values": {"gap_slope_with_pressure_meV_per_GPa": null, "gap_slope_with_log_volume_eV": null, "least_direct_gap_slope_with_log_volume_eV": 0.94, "log_moment_slope_with_log_volume": 0.58, "hydrostatic_bulk_modulus_GPa": 197}, "structure": {"cell": {"a": 8.812, "b": 5.121, "c": 14.045, "beta": 90.64}, "sites": [["Ti", "4a", 0, 0.0002, 0], ["Ti", "4a", 0.0005, 0.0136, 0.295], ["Ti", "4a", 0.3325, 0.0097, 0.134], ["Ti", "4a", 0.3393, 0.0008, 0.8361], ["V", "4a", 0.1687, 0.4951, 0.4676], ["V", "4a", 0.171, 0.4874, 0.661], ["O", "4a", 0.0123, 0.3241, 0.5641], ["O", "4a", 0.1495, 0.1365, 0.398], ["O", "4a", 0.1665, 0.1844, 0.0653], ["O", "4a", 0.1782, 0.1336, 0.737], ["O", "4a", 0.334, 0.3411, 0.5632], ["O", "4a", 0.3437, 0.3186, 0.2356], ["O", "4a", 0.3567, 0.3516, 0.8992], ["O", "4a", 0.4841, 0.1583, 0.7313], ["O", "4a", 0.4973, 0.1987, 0.3964]], "relaxed_in": "r²SCAN+U (U = 1.4 eV on Ti and 1 eV on V)", "starting_structure": "a calculated one from the Alexandria database"}, "ground_state": {"method": "r²SCAN+U", "program": "dft", "energy_above_hull_meV_per_atom": 9, "band_gap_eV": 0.92, "magnetic_order": "antiferromagnetic"}, "notes_on_the_results": {"notes": ["With 2% less and more volume (steps of 0.02 in ln V), and the shape and atoms relaxed, in the same magnetic order, the pressure changes by +4.09 and −3.77 GPa, which is a bulk modulus of 197 GPa. Each 1% of volume changes a by 0.32%, b by 0.32% and c by 0.37%, and the angles too.", "The r²SCAN+U gap changes by −41 meV when squeezed and by +24 meV when stretched. Those make no single slope, as the bottom of the conduction bands moves to another k-point when squeezed. The squeezed side alone gives a dE/d ln V of 2.03 eV and the stretched side 1.18, and neither counts as a result.", "The least direct gap changes by −17 meV when squeezed and by +20 meV when stretched, so its dE/d ln V is 0.94 eV and its dE/dP is −4.8 meV per GPa.", "The integral of the spin density's size, which is 0.49 μB per atom, changes by −1.22% when squeezed and by +1.10% when stretched, so d ln m/d ln V is 0.58.", "A slope of under 1 eV in the volume is within the method's error, so even its sign is unsure.", "The remaining notes are on the crystal's structure and ground state.", "The crystal's relaxation began in space group P-3c1 with 30 atoms in the primitive cell, and didn't keep that symmetry."]}, "run_times": {"this_property": ["r²SCAN+U relaxation in a fixed cell, 7 runs (60 atoms, 60 k-points, spin-polarised): from 3.0 min (1 step) to 13 min (8 steps) on 16 vCPUs (AMD EPYC), summing to 74 min.", "r²SCAN+U single point with band energies, 3 runs (60 atoms, 60 k-points, spin-polarised): from 2.5 min (bands at 35 k-points) to 3.5 min (bands at 46 k-points) on 16 vCPUs (AMD EPYC), summing to 8.9 min.", "Together these used 22 vCPU-hours."]}}